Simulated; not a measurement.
{"formula": "CaCo2Ga3", "space_group": "Cmcm", "property": "phonon spectrum", "method": {"name": "harmonic phonons by finite displacements in r²SCAN", "program": "The DFT code for the forces and phonopy 4.13 for the interpolation, with our own scripts for the force constants and sums", "known_error": "In our tests on crystals that r²SCAN makes magnetic metals, the highest optical frequency at Γ, without any longitudinal shift, was typically 4% from the measured one and at worst 19% (12 crystals), but it gave a stable ferromagnet (hcp Co) a large imaginary mode in two programs."}, "notes": ["The force constants are from frozen waves at 8 distinct wavevectors, on a superlattice that is at least 16 Å across.", "The electrons are smeared by 0.15 eV, which weakens any anomaly that comes from the Fermi surface.", "The sums over the modes are given whether or not the crystal survives to each temperature, and leave out anharmonicity, thermal expansion, the electrons' part and the spins' part.", "The k-points can move a metal's low modes far: in our tests a denser mesh raised one by half in one metal, and made a large imaginary one real in another.", "The spectrum is that of this magnetic state, and weak moments that the real metal lacks could hide an instability.", "An instability that the Fermi surface causes between the calculated wavevectors could be missed, as could a weak one to a uniform strain.", "The Debye temperature is that of a Debye spectrum with the same mean frequency, and can lie far from the usual one, which rests on the sound waves.", "The dispersion's lines are in the reciprocal axes of the conventional cell, and run from Γ up to the wave that doubles the primitive cell. A point with * is interpolated, which is least sure for the lowest branches, and can make a real mode imaginary.", "Wavevectors q are in the reciprocal axes of the conventional cell.", "The remaining notes are on the crystal's structure and ground state.", "r²SCAN puts the magnetic metals Cr, Fe and Co too low in energy beside many of their compounds, so one that has been made can seem unstable, most of all where that element is among its competing phases.", "r²SCAN can give a metal moments that are too large, or that the real one lacks, and can choose the wrong order."], "values": {"has_imaginary_modes": false, "highest_frequency_cm-1": 300, "optical_frequencies_at_gamma_cm-1": [88, 91, 93, 105, 116, 118, 125, 133, 134, 152, 152, 153, 161, 164, 164, 172, 176, 178, 180, 181, 187, 189, 216, 218, 224, 227, 231, 233, 237, 262, 274, 292, 300], "frequencies_at_zone_boundary_cm-1": {"q = (1, 0, 0)": [46, 67, 81, 85, 94, 98, 109, 115, 118, 121, 122, 137, 138, 147, 157, 159, 166, 169, 170, 176, 177, 178, 187, 196, 197, 200, 201, 212, 229, 233, 236, 262, 275, 278, 288, 294], "q = (1/2, 1/2, 0)": [53, 71, 75, 78, 88, 97, 103, 113, 123, 125, 126, 137, 141, 145, 147, 159, 164, 167, 169, 169, 172, 179, 182, 189, 191, 195, 206, 208, 227, 247, 256, 257, 259, 269, 280, 286], "q = (1, 0, 1/2)": [74, 74, 91, 91, 105, 105, 115, 115, 115, 115, 136, 136, 146, 146, 153, 153, 161, 161, 168, 168, 186, 186, 187, 187, 202, 202, 204, 204, 242, 242, 249, 249, 271, 271, 288, 288], "q = (1/2, 1/2, 1/2)": [76, 76, 90, 90, 100, 100, 113, 113, 118, 118, 126, 126, 143, 143, 155, 155, 165, 165, 170, 170, 181, 181, 198, 198, 203, 203, 210, 210, 220, 220, 245, 245, 275, 275, 288, 288], "q = (0, 0, 1/2)": [87, 87, 88, 88, 98, 98, 116, 116, 120, 120, 123, 123, 128, 128, 144, 144, 159, 159, 166, 166, 189, 189, 200, 200, 206, 206, 215, 215, 222, 222, 252, 252, 278, 278, 280, 280]}, "dispersion_cm-1": {"(ζ, 0, 0)": {"ζ = 0": [0, 0, 0, 88, 91, 93, 105, 115, 118, 125, 133, 134, 152, 152, 153, 161, 164, 164, 172, 176, 178, 180, 181, 187, 189, 216, 218, 224, 227, 231, 233, 237, 262, 274, 292, 300], "ζ = 1/2*": [38, 49, 69, 72, 89, 91, 109, 117, 122, 124, 134, 136, 138, 152, 154, 157, 159, 170, 171, 177, 179, 180, 183, 184, 192, 214, 215, 219, 227, 228, 233, 248, 271, 274, 291, 297], "ζ = 1": [46, 67, 81, 85, 94, 98, 109, 115, 118, 121, 122, 137, 138, 147, 157, 159, 166, 169, 170, 176, 177, 178, 187, 196, 197, 200, 201, 212, 229, 233, 236, 262, 275, 278, 288, 294]}, "(0, ζ, 0)": {"ζ = 0": [0, 0, 0, 88, 91, 93, 105, 115, 118, 125, 133, 134, 152, 152, 153, 161, 164, 164, 172, 176, 178, 180, 181, 187, 189, 216, 218, 224, 227, 231, 233, 237, 262, 274, 292, 300], "ζ = 1/2*": [43, 62, 80, 86, 89, 102, 105, 113, 114, 117, 134, 136, 138, 142, 149, 157, 161, 172, 173, 174, 178, 182, 187, 189, 189, 192, 193, 206, 228, 255, 257, 257, 257, 271, 275, 289], "ζ = 1": [46, 67, 81, 85, 94, 98, 109, 115, 118, 121, 122, 137, 138, 147, 157, 159, 166, 169, 170, 176, 177, 178, 187, 196, 197, 200, 201, 212, 229, 233, 236, 262, 275, 278, 288, 294]}, "(0, 0, ζ)": {"ζ = 0": [0, 0, 0, 88, 91, 93, 105, 115, 118, 125, 133, 134, 152, 152, 153, 161, 164, 164, 172, 176, 178, 180, 181, 187, 189, 216, 218, 224, 227, 231, 233, 237, 262, 274, 292, 300], "ζ = 1/4*": [52, 53, 87, 90, 93, 103, 105, 109, 121, 122, 123, 136, 141, 142, 143, 149, 157, 165, 170, 179, 182, 188, 195, 196, 201, 202, 214, 218, 223, 225, 236, 260, 261, 268, 288, 295], "ζ = 1/2": [87, 87, 88, 88, 98, 98, 116, 116, 120, 120, 123, 123, 128, 128, 144, 144, 159, 159, 166, 166, 189, 189, 200, 200, 206, 206, 215, 215, 222, 222, 252, 252, 278, 278, 280, 280]}}, "density_of_states": {"bin_width_cm-1": 20, "percent_of_modes": [0, 0, 2, 5, 8, 10, 10, 11, 12, 13, 8, 5, 6, 6, 5]}, "mean_frequency_cm-1": 170, "mean_frequency_by_element_cm-1": {"Ca": 151, "Co": 192, "Ga": 161}, "debye_temperature_of_the_mean_frequency_K": 326, "widest_gap_cm-1": 0, "zero_point_energy_meV_per_atom": 31.6, "vibrational_free_energy_meV_per_atom": {"50 K": 31, "100 K": 28, "200 K": 10, "298 K": -19, "600 K": -150, "1000 K": -384}, "vibrational_entropy_J_per_K_mol_atoms": {"50 K": 2.7, "100 K": 10.3, "200 K": 23.5, "298 K": 32.6, "600 K": 49.5, "1000 K": 62.1}, "isochoric_heat_capacity_J_per_K_mol_atoms": {"50 K": 6.4, "100 K": 15.6, "200 K": 21.8, "298 K": 23.4, "600 K": 24.6, "1000 K": 24.8}, "isochoric_specific_heat_at_298_K_J_per_g_K": 0.383, "mean_on_site_force_constant_N_per_m": {"Ca": 58, "Co": 141, "Ga": 124}, "rms_displacement_along_one_axis_at_298_K_Å": {"Ca": 0.11, "Co": 0.077, "Ga": 0.087}, "rms_displacement_along_one_axis_at_0_K_Å": {"Ca": 0.056, "Co": 0.041, "Ga": 0.043}, "rms_displacement_by_axis_at_298_K_Å": {"Ca": {"a": 0.107, "b": 0.123, "c": 0.098}, "Co": {"a": 0.084, "b": 0.073, "c": 0.073}, "Ga": {"a": 0.093, "b": 0.087, "c": 0.08}}}, "structure": {"cell": {"a": 9.813, "b": 8.093, "c": 4.949}, "sites": [["Ca", "4c", 0, 0.1635, 0.25], ["Co", "8e", 0.2862, 0, 0], ["Ga", "4c", 0, 0.5574, 0.25], ["Ga", "8g", 0.1922, 0.7724, 0.25]], "relaxed_in": "r²SCAN", "starting_structure": "a calculated one from the Materials Project"}, "ground_state": {"method": "r²SCAN", "program": "dft", "energy_above_hull_meV_per_atom": 25, "magnetic_order": "antiferromagnetic"}, "notes_on_the_results": {"notes": ["The zone's boundary is listed only where a wave doubles the cell. The softest mode there has 69% of its kinetic energy on Ga, 18% on Ca and 13% on Co.", "The spectrum has no gap wider than 6 cm⁻¹.", "The forces are those of its calculated antiferromagnetic order at 0 K."]}, "run_times": {"this_property": ["r²SCAN single point, 68 runs (spin-polarised): from 64 s (24 atoms, 216 k-points) to 20 min (96 atoms, 54 k-points) on 16 vCPUs, summing to 7.5 h.", "phonopy, phonon spectrum and thermal properties from given force constants (12 atoms): 2 s on 4 vCPUs (AMD EPYC).", "phonopy, phonon density of states from given force constants (12 atoms): 2 s on 4 vCPUs (AMD EPYC).", "phonopy, phonon dispersion from given force constants (12 atoms): 2 s on 4 vCPUs (AMD EPYC).", "Together these used 120 vCPU-hours."]}}